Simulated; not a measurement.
{"formula": "Hf2NbC3", "space_group": "P-3m1", "property": "phonon-limited electrical resistivity", "method": {"name": "Harmonic phonons and their coupling to the electrons by linear response in r²SCAN, without spin–orbit coupling, and then the Boltzmann equation, whose result our own script scales to the converged plasma energy", "program": "dft", "known_error": "In our tests it gave 0.35 to 1.6 times the measured resistivities of 37 compounds, and typically 0.85 times."}, "notes": ["The mesh of phonons stands for a supercell 14 Å wide. The electrons' smearing of 0.4 eV, with which the phonons were calculated, can hide a weak charge-density wave. For the sums over the Fermi surface, the phonons and their coupling were interpolated onto a much denser mesh.", "The resistivity that is given without an axis is the inverse of the conductivity's mean over directions, the mean free path is a mean too, and the plasma energy a root mean square.", "The wire is a square one along the best of three directions at right angles, whose walls scatter every electron diffusely. Wires in other directions may differ: in our two tests on cubic metals, they gave up to 7% more in NiAl, and about twice as much in ReO₃.", "In our tests on 20 superconductors, λ in r²SCAN was typically 1.5 times the value inferred from experiment."], "caution": "Some of these results are doubtful; see the notes after them.", "values": {"resistivity_300K_microohm_cm": 26, "resistivity_by_axis_300K_microohm_cm": {"a": 27, "c": 26}, "resistivity_rise_300K_percent_per_K": 0.45, "resistivity_77K_microohm_cm": 2.7, "resistivity_of_8nm_wire_along_best_of_three_axes_300K_microohm_cm": 46, "current_weighted_mean_free_path_300K_nm": 5.7, "drude_lifetime_300K_fs": 8.0, "electronic_thermal_conductivity_by_wiedemann_franz_300K_W_per_m_K": 28, "plasma_energy_eV": 4.8, "plasma_energy_by_axis_eV": {"a": 4.9, "c": 4.7}, "root_mean_square_fermi_speed_1e6_m_per_s": 0.65, "states_of_both_spins_at_fermi_level_per_eV_per_atom": 0.25, "electron_phonon_coupling_lambda": 0.54, "transport_electron_phonon_coupling": 0.64, "phonon_energy_below_which_half_of_the_transport_coupling_lies_meV": 24, "phonon_energy_below_which_half_of_the_resistivity_at_77K_lies_meV": 17}, "structure": {"cell": {"a": 3.24, "c": 7.945}, "sites": [["Hf", "2d", "1/3", "2/3", 0.3312], ["Nb", "1a", 0, 0, 0], ["C", "1b", 0, 0, 0.5], ["C", "2d", "1/3", "2/3", 0.8394]], "relaxed_in": "r²SCAN", "starting_structure": "a calculated one from the Open Quantum Materials Database"}, "ground_state": {"method": "r²SCAN", "program": "dft", "energy_above_hull_meV_per_atom": 0, "magnetic_order": "none"}, "notes_on_the_results": {"notes": ["In μΩ cm, the resistivity is 1207 times the transport coupling, λ_tr, over the square of the plasma energy in eV, times 0.81 for how fully 300 K excites the phonons, and times 0.96 for the rest: the current favours the states that scatter least, and the bands change within kT of the Fermi level. The rise with temperature and the value at 77 K are by Ziman's formula, which at 77 K lay 10 to 80% above the full Boltzmann equation in our tests.", "The mean free path isn't scaled to the converged plasma energy, and its convergence with the mesh for the Fermi surface wasn't checked. With an eighth of the points on the mesh for the Fermi surface, the resistivity comes out 1% lower, and the wire's differs by 1%. The full mesh's density of states is within 3% of the converged one. The phonons' own mesh wasn't refined. At q = (0, 0, 0.5) and q = (0.5, 0, 0.5) in the reciprocal axes of the cell that is given, where a distortion would double the primitive cell, the phonons are merely interpolated, so an instability there could be missed."]}, "run_times": {"this_property": ["r²SCAN single point, 2 runs (6 atoms): 3 s (144 k-points) and 6 s (1,125 k-points) on 4 vCPUs (Intel Xeon 6975P-C).", "r²SCAN relaxation (6 atoms, 576 k-points, 4 steps): 6 s on 4 vCPUs (Intel Xeon 6975P-C).", "r²SCAN DFPT electron–phonon coupling with its ground state, Boltzmann resistivity and Eliashberg equations (6 atoms, 288 k-points, 36-point q-mesh, 7,776-point fine k- and q-mesh): 42 min on 60 vCPUs (Intel Xeon).", "Together these used 42 vCPU-hours."]}}